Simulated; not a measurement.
{"formula": "Cu2ZnNiTe4", "space_group": "I-42m", "property": "magnetic moments under pressure", "method": {"name": "r²SCAN+rVV10, from cells of slightly less and more volume with the shape and atoms relaxed, at 0 K", "program": "dft", "known_error": "In our tests of r²SCAN on three strongly magnetic metals, the net moment's fall with pressure was within 12% of the measured one in two of them, but three times too small in YFe₂, and in 29 crystals whose d ln m/d ln V was 1 or more, another meta-GGA found no magnetic order in half, and typically differed by a factor of two in the rest."}, "notes": ["The values leave out spin–orbit coupling."], "caution": "The crystal's structure or ground state is in some doubt; see the notes after the results.", "structure": {"cell": {"a": 5.835, "c": 11.745}, "sites": [["Cu", "4d", 0, 0.5, 0.25], ["Zn", "2a", 0, 0, 0], ["Ni", "2b", 0, 0, 0.5], ["Te", "8i", 0.2375, 0.2375, 0.374]], "relaxed_in": "r²SCAN+rVV10", "starting_structure": "a calculated one from the Open Quantum Materials Database"}, "values": {"log_moment_slope_with_log_volume": 6.01, "hydrostatic_bulk_modulus_GPa": 58.8}, "ground_state": {"method": "r²SCAN+rVV10", "program": "dft", "energy_above_hull_meV_per_atom": 115, "magnetic_order": "antiferromagnetic"}, "notes_on_the_results": {"notes": ["With 2% less and more volume (steps of 0.02 in ln V), and the shape and atoms relaxed, in the same magnetic order, the pressure changes by +1.22 and −1.13 GPa, which is a bulk modulus of 58.8 GPa. Each 1% of volume changes a by 0.31% and c by 0.39%.", "The integral of the spin density's size, which is 0.14 μB per atom, changes by −13.42% when squeezed and by +10.62% when stretched, so d ln m/d ln V is 6.01.", "The remaining notes are on the crystal's structure and ground state.", "DFT often gives a metal weak moments that the real one lacks, so this one's may not be real.", "Against the structure on which the magnetic orders were first compared, the lowest one's relaxation strains the crystal by up to 1.6%."]}, "run_times": {"this_property": ["r²SCAN+rVV10 relaxation in a fixed cell, 7 runs (16 atoms, 216 k-points, spin-polarised): from 46 s (1 step) to 85 s (2 steps) on 16 vCPUs (Intel Xeon), summing to 7.8 min."]}}